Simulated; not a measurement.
{"formula": "MnFe14Zn", "space_group": "Cmmm", "property": "relaxed structure and formation energy", "method": {"name": "r²SCAN", "program": "dft", "known_error": "On magnetic metals in our tests, it missed measured formation enthalpies by 0.08 eV per atom and volumes by 2% on average. Its competing phases and elements may have used any of our builds. Put on one zero, their energies agreed within 0.13 meV per atom in nine of ten, but about one magnetic run in fifty ended in another state."}, "notes": ["A learned potential took the relaxation's first steps, and DFT finished it. No distortion of lower symmetry was looked for, except any that an order of spins or orbitals brings, so the crystal may be unstable against one.", "The hull is built from a list of measured and predicted phases of these elements, in the same method. Most of those were relaxed by a learned potential and then loosely by DFT, which in a few left the potential's cell as it was.", "In our tests the cohesive energies of 22 transition metals missed by 0.4 eV per atom on average, and a compound carries its elements' errors in proportion.", "The states at the Fermi level are averaged over about 0.1 eV.", "A label such as Fe1 counts that element's sites, in the structure's order.", "The formation energy is relative to antiferromagnetic δ-Mn (lower in r²SCAN than its usual form), ferromagnetic bcc Fe and hcp Zn.", "Our list of phases has no other structure of this formula, so none was compared.", "r²SCAN puts the magnetic metals Cr, Fe and Co too low in energy beside many of their compounds, so one that has been made can seem unstable, most of all where that element is among its competing phases. In our tests, the formation energies of CoSb, Co₂P, Zr₂Co, HfCo₂, FeGe, FeSi and Cr₃Si lay about 0.1 to 0.2 eV per atom above measured ones, but those of Pt's alloys with Cr or Fe (CrPt₃, FePt, FePt₃ and Fe₃Pt) lay about as far below.", "r²SCAN can give a metal moments that are too large, or that the real one lacks, and can choose the wrong order."], "values": {"formation_energy_eV_per_atom": 0.041, "energy_above_hull_meV_per_atom": 55, "cohesive_energy_eV_per_atom": 4.34, "band_gap_eV": 0.0, "states_at_fermi_level_per_eV_per_atom": 0.72, "unenhanced_sommerfeld_coefficient_mJ_per_K2_per_mol_of_atoms": 1.71, "density_g_per_cm3": 7.8, "volume_Å3_per_atom": 12.0, "magnetic_order": "ferromagnetic", "kind_of_order_is_decided_in_this_method": true, "net_moment_μB_per_formula_unit": 40.18, "dimensions_of_bonding": 3, "is_polar": false, "nearest_neighbours_Å": {"Fe–Fe": 2.43, "Fe–Zn": 2.5, "Mn–Fe": 2.5}, "neighbours": {"Mn": "12 Fe (4 at 2.50, 4 at 2.55 and 4 at 2.85 Å) and 2 Zn at 2.89 Å", "Fe1, Fe2 and Fe4": "14 Fe (8 at 2.43 to 2.51 and 6 at 2.83 to 2.91 Å)", "Fe3": "10 Fe (4 at 2.47, 2 at 2.89 and 4 at 2.93 Å), 2 Mn at 2.50 Å and 2 Zn at 2.50 Å", "Fe5": "12 Fe (8 at 2.47 to 2.52 and 4 at 2.88 to 2.91 Å), 1 Mn at 2.85 Å and 1 Zn at 2.88 Å", "Fe6": "12 Fe (6 at 2.43 to 2.52 and 6 at 2.83 to 2.93 Å), 1 Zn at 2.54 Å and 1 Mn at 2.55 Å", "Zn": "12 Fe (4 at 2.50, 4 at 2.54 and 4 at 2.88 Å) and 2 Mn at 2.89 Å"}, "lowest_mixture_of_other_formulas": [{"formula": "Fe", "share_of_atoms": 0.875}, {"formula": "MnZn", "space_group": "Pm-3m", "share_of_atoms": 0.125, "formation_energy_eV_per_atom": -0.111, "structure_is_from": "the Materials Project"}], "energy_above_that_mixture_meV_per_atom": 55}, "structure": {"cell": {"a": 5.788, "b": 8.178, "c": 8.111}, "sites": [["Mn", "2a", 0, 0, 0], ["Fe", "2c", 0.5, 0, 0.5], ["Fe", "2d", 0, 0, 0.5], ["Fe", "4e", 0.25, 0.25, 0], ["Fe", "4f", 0.25, 0.25, 0.5], ["Fe", "8n", 0, 0.2469, 0.2474], ["Fe", "8o", 0.2515, 0, 0.2579], ["Zn", "2b", 0.5, 0, 0]], "relaxed_in": "r²SCAN", "before_relaxation": {"source": "a calculated one from the Alexandria database", "space_group": "Cmmm", "cell": {"a": 5.687, "b": 8.042, "c": 8.051}, "sites": [["Mn", "2a", 0, 0, 0], ["Fe", "2c", 0.5, 0, 0.5], ["Fe", "2d", 0, 0, 0.5], ["Fe", "4e", 0.25, 0.25, 0], ["Fe", "4f", 0.25, 0.25, 0.5], ["Fe", "8n", 0, 0.2513, 0.249], ["Fe", "8o", 0.2456, 0, 0.2524], ["Zn", "2b", 0.5, 0, 0]]}}, "run_times": {"relaxation_and_ground_state": ["The learned potential PET-OMat, first guess at the structure, which DFT may not use (16 atoms): 12 s on 4 vCPUs (AMD EPYC).", "r²SCAN single point (16 atoms, 48 k-points, spin-polarised): 51 s on 4 vCPUs (Intel Xeon).", "r²SCAN single point, 43 runs (spin-polarised): from 8 s (16 atoms, 180 k-points, light settings) to 2.3 min (16 atoms, 1,152 k-points) on 16 vCPUs, summing to 18 min.", "r²SCAN relaxation, 6 runs (16 atoms, spin-polarised): from 45 s (240 k-points, 8 steps) to 2.3 min (1,024 k-points, 5 steps) on 16 vCPUs (Intel Xeon), summing to 8.3 min.", "r²SCAN single point, 2 runs (16 atoms, 180 k-points, spin-polarised, light settings): 46 to 52 s each on 16 vCPUs (Intel Xeon).", "r²SCAN single point with band energies (16 atoms, 1,024 k-points, bands at 193 k-points, spin-polarised): 2.6 min on 16 vCPUs (Intel Xeon).", "Together these used 8.2 vCPU-hours."]}}